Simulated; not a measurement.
{"formula": "HgZn3S4", "space_group": "P-43m", "property": "relaxed structure and formation energy", "method": {"name": "r²SCAN", "program": "dft", "known_error": "On compounds other than oxides and halides in our tests, it missed measured formation enthalpies by 0.06 eV per atom and volumes by 1.6% on average. Its competing phases and elements may have used any of our builds. Put on one zero, their energies agreed within 0.13 meV per atom in nine of ten, but about one magnetic run in fifty ended in another state."}, "notes": ["A learned potential took the relaxation's first steps, and DFT finished it. No distortion of lower symmetry was looked for, except any that an order of spins or orbitals brings, so the crystal may be unstable against one.", "The values with spin–orbit coupling rest on a further run, with no atom moved. All the others leave it out.", "The hull is built from a list of measured and predicted phases of these elements, in the same method. Most of those were relaxed by a learned potential and then loosely by DFT, which in a few left the potential's cell as it was.", "The formation energy is relative to solid Hg, hcp Zn and orthorhombic S₈.", "Our list of phases has no other structure of this formula, so none was compared.", "The gap in r²SCAN is typically 20 to 30% too narrow, by our tests."], "values": {"formation_energy_eV_per_atom": -0.771, "energy_above_hull_meV_per_atom": 25, "cohesive_energy_eV_per_atom": 2.86, "band_gap_eV": 1.73, "gap_is_direct": true, "least_direct_gap_eV": 1.73, "density_g_per_cm3": 5.18, "volume_Å3_per_atom": 21.03, "magnetic_order": "none", "formation_energy_with_spin_orbit_eV_per_atom": -0.776, "band_gap_with_spin_orbit_eV": 1.72, "least_direct_gap_with_spin_orbit_eV": 1.72, "dimensions_of_bonding": 3, "is_polar": false, "nearest_neighbours_Å": {"Zn–S": 2.35, "Hg–S": 2.53}, "neighbours": {"Hg": "4 S at 2.53 Å [HgS₄ tetrahedron]", "Zn": "4 S at 2.35 Å [ZnS₄ tetrahedron, angles 103 to 113°]", "S": "3 Zn at 2.35 Å and 1 Hg at 2.53 Å"}, "shortest_distances_of_other_pairs_Å": {"Hg–Zn": 3.9, "Zn–Zn": 3.9}, "lowest_mixture_of_other_formulas": [{"formula": "ZnS", "space_group": "F-43m", "share_of_atoms": 0.75, "formation_energy_eV_per_atom": -0.982, "structure_is_from": "the Materials Project"}, {"formula": "HgS", "space_group": "P3_221", "share_of_atoms": 0.25, "formation_energy_eV_per_atom": -0.24, "structure_is_from": "the Materials Project"}], "energy_above_that_mixture_meV_per_atom": 25}, "structure": {"cell": {"a": 5.52}, "sites": [["Hg", "1a", 0, 0, 0], ["Zn", "3c", 0, 0.5, 0.5], ["S", "4e", 0.2644, 0.2644, 0.2644]], "relaxed_in": "r²SCAN", "before_relaxation": {"source": "a calculated one from the Alexandria database", "space_group": "P-43m", "cell": {"a": 5.579}, "sites": [["Hg", "1a", 0, 0, 0], ["Zn", "3c", 0, 0.5, 0.5], ["S", "4e", 0.2644, 0.2644, 0.2644]]}}, "notes_on_the_results": {"notes": ["Through its 4 S, Hg shares corners with 12 Zn. Through its 4 S, Zn shares corners with 4 Hg and 8 Zn (Zn–S–Zn 112°).", "The relaxed crystal is itself among the listed phases, one built by analogy.", "No moments survive from a start with parallel spins.", "The band gap is direct, at Γ."]}, "run_times": {"relaxation_and_ground_state": ["The learned potential PET-MAD, first guess at the structure, which DFT may not use (8 atoms): 16 s on 4 vCPUs (AMD EPYC).", "r²SCAN single point, 3 runs (8 atoms): from 7 s (32 k-points) to 11 s (256 k-points) on 4 vCPUs (AMD EPYC), summing to 27 s.", "r²SCAN relaxation (8 atoms, 54 k-points, 4 steps): 10 s on 4 vCPUs (AMD EPYC).", "r²SCAN single point with band energies, 2 runs (8 atoms, 54 k-points): 7 s (bands at 2 k-points) and 11 s (bands at 36 k-points) on 4 vCPUs (AMD EPYC).", "r²SCAN+SOC single point with band energies (8 atoms, 32 k-points, bands at 7 k-points): 18 s on 4 vCPUs (AMD EPYC).", "Together these used 5.9 vCPU-minutes."]}}